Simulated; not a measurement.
{"material": "amorphous Hf₅₃Y₄₇ oxynitride with 22% N", "nominal_atomic_percent": {"Hf": 20.46, "N": 13.51, "O": 47.89, "Y": 18.15}, "how_its_cells_were_made": "The learned potential PET-MAD-S 1.6 cooled 6 melts of about 101 atoms (starting temperature 4400 to 4500 K) at 98 to 300 K/ps, with its pressure corrected to DFT's, to 45% of their starting temperature, and then to 300 K in a few ps. VASP, in r²SCAN+rVV10 without spin, then relaxed each glass's atoms and volume at 0 K. Springs kept the hot anions from pairing. So fast a quench leaves more disorder than a real glass has, and the composition may really crystallise or unmix.", "cell": "Number 6 of 6. One cell's values scatter about the glass's.", "atoms_in_the_cell": {"Hf": 21, "N": 14, "O": 48, "Y": 18}, "structure": {"method": "A learned potential's quench, last relaxed in r²SCAN+rVV10 by our DFT code.", "cubic_cell_side_angstrom": 11.113, "positions_angstrom": {"Hf": [[10.2, 6.06, 1.42], [8.39, 6.05, 5.44], [1.58, 4.76, 2.86], [0.68, 2.13, 8.27], [7.94, 9.27, 3.93], [9.89, 0.6, 2.99], [4.14, 4.66, 1.19], [1.38, 10.35, 9.7], [7.06, 2.42, 4.43], [1.03, 5.34, 6.33], [6.35, 2.67, 9.78], [0.56, 2.49, 0.9], [4.36, 3.39, 7.17], [8.04, 2.96, 7.3], [9.76, 9.75, 0.81], [2.8, 0.05, 6.75], [2.81, 7.87, 6.95], [1.38, 2.08, 4.55], [4.9, 5.45, 9.45], [9.84, 3.77, 3.91], [4.23, 1.79, 3.55]], "N": [[6.17, 4.0, 7.94], [0.57, 6.68, 2.7], [3.37, 5.89, 2.57], [8.32, 3.9, 5.45], [3.63, 6.22, 10.83], [0.61, 4.17, 4.7], [2.96, 0.5, 4.55], [8.33, 10.54, 2.33], [5.85, 4.32, 10.97], [3.65, 3.72, 9.09], [10.8, 4.02, 1.97], [2.88, 3.28, 3.72], [1.8, 9.5, 7.8], [2.38, 3.62, 0.85]], "O": [[0.87, 1.39, 2.71], [9.41, 7.35, 9.43], [6.63, 9.59, 5.42], [4.36, 7.14, 8.14], [8.39, 3.49, 9.31], [7.5, 2.03, 0.27], [0.52, 6.21, 0.04], [8.5, 2.4, 2.96], [4.1, 9.66, 6.39], [9.89, 2.24, 7.57], [5.28, 3.02, 5.18], [10.36, 1.81, 4.63], [2.81, 9.38, 10.95], [4.06, 0.95, 1.7], [6.08, 9.22, 0.28], [4.37, 1.31, 7.12], [1.27, 7.43, 5.69], [6.04, 9.4, 8.31], [1.04, 4.0, 7.78], [9.79, 10.31, 4.58], [6.13, 0.9, 3.48], [8.35, 5.62, 0.47], [9.09, 7.96, 1.4], [7.37, 1.27, 8.46], [1.05, 1.16, 6.42], [2.36, 0.95, 8.71], [3.26, 4.84, 6.25], [2.69, 8.91, 2.87], [5.66, 3.89, 2.67], [11.11, 9.22, 10.52], [0.06, 10.0, 2.31], [6.31, 8.45, 2.98], [7.75, 6.76, 7.28], [6.47, 6.24, 5.02], [8.43, 10.5, 10.58], [5.29, 1.05, 10.3], [7.71, 1.28, 5.94], [6.44, 7.0, 9.94], [1.6, 6.59, 8.11], [8.81, 5.38, 3.21], [9.31, 9.52, 7.49], [1.62, 0.74, 0.1], [10.25, 6.02, 6.63], [4.09, 7.39, 5.31], [9.12, 7.75, 4.48], [10.14, 1.0, 0.9], [10.89, 0.36, 8.91], [0.18, 2.94, 10.09]], "Y": [[6.47, 0.16, 1.09], [1.69, 4.99, 9.79], [2.21, 7.43, 1.18], [2.2, 10.81, 1.97], [10.79, 7.87, 7.91], [6.96, 7.43, 1.12], [3.37, 1.88, 10.58], [4.45, 9.16, 4.12], [9.91, 0.25, 6.5], [9.22, 1.41, 9.99], [0.19, 8.36, 3.98], [4.55, 5.24, 4.42], [6.13, 11.11, 7.01], [4.65, 8.61, 9.93], [8.12, 5.68, 9.32], [8.0, 8.97, 9.13], [5.94, 7.72, 6.64], [7.52, 3.88, 1.46]]}}, "density": {"method": "The volume that VASP's r²SCAN+rVV10 gave after the learned potential's quench.", "known_error": "It was 4% from the measured density (root mean square) in 45 oxide glasses and dense films.", "g_per_cm3": 7.64}, "thermal_conductivity": {"method": "Calculated by the harmonic theory of Allen and Feldman, in r²SCAN+rVV10 without spin, by our plane-wave PAW DFT code. That relaxed the cell's atoms again at its volume, to 0.003 eV/Å, and found its force constants by perturbation theory, at 500 eV and Γ. They were interpolated to 4×4×4 wavevectors, with the long-ranged forces of the Born charges. A mode's diffusivity sums its couplings to the others by the heat flux, and we gave that sum's delta function a Gaussian's standard deviation of 1 meV, which is four spacings of the lower half of the modes. The modes have Bose–Einstein statistics, and the structure is frozen at every temperature. Anharmonicity, the long free paths of sound waves, any electrons' heat and a film's interfaces are left out.", "known_error": "It usually reads low, and it failed its check on films. For about 55 bulk oxide glasses at room temperature, it gave a median 0.8 of the measured value, and 0.65 to 1.1 for eight in ten. About a quarter of those were measured as diffusivities, which we multiplied by our own heat capacities. For 19 oxide and nitride films the median was 0.8 too, but that range was 0.5 to 1.6, and it predicted the changes between one laboratory's films no better than assuming none. In–Zn and In–Ga–Zn oxides read 0.45 to 0.75, and no oxide of Hf or Zr could be checked. Other temperatures are nearly unchecked, and the cold values can be much lower still, as Si₃N₄'s was at 100 K.", "cautions": ["Some of these results are doubtful; see the notes after them."], "at_300_k_w_per_m_k": 0.833, "along_x_y_and_z_at_300_k_w_per_m_k": [0.875, 0.782, 0.841], "by_temperature_w_per_m_k": {"100 K": 0.435, "150 K": 0.588, "200 K": 0.7, "250 K": 0.778, "300 K": 0.833, "400 K": 0.9, "500 K": 0.936, "600 K": 0.958}, "notes_on_the_results": {"cautions": ["In this cell, some interpolated modes away from Γ are imaginary, and are left out."]}}, "dielectric_response": {"method": "Perturbation theory in r²SCAN+rVV10 by our DFT code, on a shifted 2×2×2 mesh, with the ions' part from the harmonic modes at Γ. One soft mode can dominate that part in a cell.", "known_error": "These weren't themselves checked against measurements. In 356 oxide cells both constants were a median 2% above those of a method in VASP, whose static constant erred by about 25% against measured oxides. That one was 1.6 to 1.8 times too high for five of nine films with much La or Zr, and only 0.4 to 0.6 of the four highest measured constants, those of Nb₂O₅, SrTa₂O₆, LaLuO₃ and a bismuth borate.", "electronic_dielectric_constant": 4.84, "static_dielectric_constant": 24.8, "mean_born_charges_e": {"Hf": 4.67, "N": -3.11, "O": -2.58, "Y": 3.86}}, "notes_on_the_results": {"remarks": ["1 of the 6 melts showed Bragg peaks at first, and ended amorphous only when cooled again, faster."]}, "run_times": ["r²SCAN+rVV10 relaxation, perturbation theory with a field and Allen–Feldman sums in our DFT code (101 atoms): 989 s on 16 vCPUs (AMD EPYC)."]}